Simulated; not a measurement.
{"formula": "CaCo2N2", "space_group": "I4/mcm", "property": "orbital make-up of the electronic states", "method": {"name": "r²SCAN, with Löwdin's projections of the states", "program": "our DFT code", "known_error": "In our tests on 61 crystals, our DFT code and VASP agreed within 0.05 eV on a centre and 1 point on a share nine times in ten, but another choice of orbitals often changes a share by 10 to 60% of itself, and typically moves a centre by 0.1 eV, or by 0.3 for an early metal's d and 0.7 for a metal's p."}, "notes": ["Our DFT code projects the states on free atoms' orbitals, made orthogonal by Löwdin's method, and our own script averages over energy, so counts and shares are approximate.", "A shell's centre is the mean energy of the middle 80% of its filled states, over all its element's atoms, and its marks are the means around their 10% and 90% points. Its count includes its share of the bonds, so a formally empty shell has one too.", "What a shell has below the lowest energy that is counted, as in the 2s bands of N, O and F, is left out, so its count can be short.", "Energies are from the Fermi level, and states are counted down to −12 eV. A shell may have gaps between its marks, so its centre is a mean and needn't be a level. Weight in a distant band can pull a mark far out, and the centre too.", "Densities of states are of both spins, and are converged to about 5%, except beside narrow peaks and in dips. Those at the Fermi level are averaged over about 0.1 eV, so beside a steep edge they take in its tail.", "The rest of the states lies in shells that aren't named, such as most elements' outer s, or in no orbital, as between the atoms. Most metals' empty p shells aren't projected on, so their neighbours' counts and shares take in part of that weight.", "The empty d shell of Ca is projected on for the shares, and not for the counts.", "The d shell of Ca is wide enough to take in part of the neighbours' states, so its weight at the Fermi level can be too high.", "The remaining notes are on the crystal's structure and ground state.", "r²SCAN puts the magnetic metals Cr, Fe and Co too low in energy beside many of their compounds, so this crystal's energy above the hull may be too high."], "caution": "The crystal's structure or ground state is in some doubt; see the notes after the results.", "structure": {"cell": {"a": 5.97, "c": 7.693}, "sites": [["Ca", "4a", 0, 0, 0.25], ["Co", "8h", 0.1331, 0.6331, 0], ["N", "8h", 0.3362, 0.8362, 0]], "relaxed_in": "r²SCAN", "starting_structure": "a calculated one from the Open Quantum Materials Database"}, "values": {"filled_shells": {"Co 3d": {"electrons_per_atom": 7.6, "centre_eV": -2.41, "lower_mark_eV": -6.2, "upper_mark_eV": -1.0}, "N 2p": {"electrons_per_atom": 4.3, "centre_eV": -5.75, "lower_mark_eV": -7.4, "upper_mark_eV": -3.1}}, "states_at_the_fermi_level_per_eV_per_atom": 0.18, "mean_states_per_eV_per_atom_in_ranges_from_the_fermi_level": {"−1.5 to 0 eV": 0.66, "−0.3 to 0 eV": 0.21, "0 to 0.3 eV": 0.18, "0 to 1.5 eV": 0.52}, "shares_at_the_fermi_level_percent": {"Co 3d": 63, "N 2p": 20, "Ca 3d": 10, "the rest": 7}, "states_at_the_fermi_level_per_eV_per_atom_of_its_element": {"Ca 3d": 0.087, "Co 3d": 0.29, "N 2p": 0.09}}, "ground_state": {"method": "r²SCAN", "program": "our DFT code", "energy_above_hull_meV_per_atom": 129, "magnetic_order": "none"}, "notes_on_the_results": {"notes": ["Within 1.5 eV of the Fermi level the density of states, per eV and atom and averaged over about 0.1 eV, is highest (2.10) at the lower end of that range. Within 1.5 eV of the Fermi level it is lowest (0.16) at +0.10 eV.", "The remaining notes are on the crystal's structure and ground state.", "The ground state's bands, in r²SCAN, touch or overlap only slightly, and that functional can close a real gap."]}, "run_times": {"this_property": ["Our DFT code, r²SCAN single point with density of states, 2 runs (10 atoms, 9×9×9 k-mesh, 16×16×16 k-mesh for the density of states): 14 to 15 s each on 16 vCPUs (AMD EPYC).", "Of these, the runs added for the analysis of the shells (methods run: r²SCAN) used 4.0 vCPU-minutes.", "Of these, the runs added for the analysis of the Fermi level (methods run: r²SCAN) used 3.7 vCPU-minutes.", "A calculation may also rest on runs that weren't added for it."]}}